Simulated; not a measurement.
{"formula": "Ta2CuAu", "space_group": "Pmm2", "property": "Bader charges", "method": {"name": "r²SCAN, with Bader's analysis of the density", "program": "our DFT code", "known_error": "In our tests on over 100 crystals, our DFT code's and VASP's mean charges of an element differed by 0.01 e in the median, and by about 0.3 e at most, in perchlorates, where our DFT code's match a calculation with all the electrons."}, "notes": ["Sites are numbered by element in the order of the structure's list, and are given only where an element's atoms differ by 0.05 e or more.", "A Bader charge is not an oxidation state: in a salt it's usually smaller, and in an alloy it also counts how the atoms share the space.", "Our own script averages the atoms' charges, and gives any maximum of the density on a bond between two like atoms of a non-metal or metalloid to those atoms.", "Electrons between the atoms, as in an electride, count as an atom's unless the density has a maximum there.", "The values leave out spin–orbit coupling."], "values": {"mean_charges_e": {"Ta": 0.65, "Cu": -0.27, "Au": -1.04}, "charges_of_unlike_sites_e": {"Ta1": 0.69, "Ta2": 0.62}, "mean_basin_volumes_Å3": {"Ta": 16.0, "Cu": 13.2, "Au": 20.0}}, "structure": {"cell": {"a": 3.045, "b": 3.613, "c": 5.921}, "sites": [["Ta", "1a", 0, 0, 0], ["Ta", "1d", 0.5, 0.5, 0.2691], ["Cu", "1a", 0, 0, 0.5037], ["Au", "1d", 0.5, 0.5, 0.7352]], "relaxed_in": "r²SCAN", "starting_structure": "a calculated one from the Alexandria database"}, "ground_state": {"method": "r²SCAN", "program": "our DFT code", "energy_above_hull_meV_per_atom": 78, "magnetic_order": "none"}, "run_times": {"this_property": ["Our DFT code, r²SCAN single point with Bader charges (4 atoms, 3,120 k-points): 44 s on 4 vCPUs (Intel Xeon)."]}}